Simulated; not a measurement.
{"formula": "CsK2B4PO10", "space_group": "P-1", "property": "refractive index and optical absorption", "method": {"name": "r²SCAN by independent particles, moved to HSE06's gap, without excitons, local fields, phonons or spin–orbit coupling", "program": "dft", "known_error": "In our tests on 54 crystals with direct gaps over 1.2 eV, it missed the refractive index measured below the gap by 3% on average, while Abbe numbers were about a quarter too high, and absorption near the edge was often only half the measured."}, "notes": ["The onsets share the error of HSE06's gap. In our tests on 19 crystals other than halides to which it gave over 6 eV, HSE06 missed the measured gap, mostly an edge of absorption, by 0.65 eV on average, and was usually too narrow.", "The remaining notes are on the crystal's structure and ground state.", "The gap in r²SCAN is typically 20 to 30% too narrow, by our tests."], "structure": {"cell": {"a": 6.63, "b": 6.62, "c": 13.255, "alpha": 86.63, "beta": 79.69, "gamma": 60.15}, "sites": [["Cs", "2i", 0.1834, 0.4397, 0.3463], ["K", "2i", 0.221, 0.8224, 0.5951], ["K", "2i", 0.2847, 0.2999, 0.0633], ["B", "2i", 0.1344, 0.814, 0.1429], ["B", "2i", 0.1715, 0.7884, 0.868], ["B", "2i", 0.288, 0.0869, 0.8072], ["B", "2i", 0.4294, 0.3616, 0.835], ["P", "2i", 0.4847, 0.2223, 0.6369], ["O", "2i", 0.0323, 0.251, 0.8285], ["O", "2i", 0.0675, 0.0429, 0.1183], ["O", "2i", 0.2184, 0.568, 0.8892], ["O", "2i", 0.2507, 0.9351, 0.3931], ["O", "2i", 0.3392, 0.8486, 0.8324], ["O", "2i", 0.362, 0.3517, 0.5487], ["O", "2i", 0.3654, 0.0784, 0.6905], ["O", "2i", 0.3626, 0.6475, 0.1375], ["O", "2i", 0.4193, 0.1525, 0.8586], ["O", "2i", 0.4277, 0.4113, 0.7212]], "relaxed_in": "r²SCAN", "starting_structure": "a calculated one from the Open Quantum Materials Database"}, "values": {"refractive_index_at_long_wavelengths": 1.55, "electronic_permittivity": 2.42, "refractive_index_at_589_nm": 1.57, "refractive_index_at_589_nm_by_polarisation": {"at 20° from c": 1.54, "at 24° from b": 1.58, "nearly perpendicular to the bc plane": 1.58}, "birefringence_at_long_wavelengths": 0.038, "birefringence_at_589_nm": 0.039, "abbe_number": 80, "onset_of_direct_absorption_at_1_per_μm_eV": 7.52, "onset_above_band_gap_eV": 0.84, "onset_of_direct_absorption_at_10_per_μm_eV": 8.2, "direct_absorption_at_589_nm_per_μm": 0, "efficiency_of_an_ideal_solar_cell_0.5_μm_thick_by_direct_absorption_percent": 0.0}, "ground_state": {"method": "r²SCAN", "program": "dft", "energy_above_hull_meV_per_atom": 0, "magnetic_order": "none"}, "notes_on_the_results": {"notes": ["Every transition is moved up by 1.08 eV, which makes the least direct gap 6.70 eV, as in HSE06. The band gap in HSE06 is 6.68 eV, and without phonons nothing is absorbed between the two.", "The transition across r²SCAN's least direct gap, at Γ, is weak: its Kane energy 2|p|²/m is 0.05 eV, as a mean over polarisations. The first transition at that point whose mean Kane energy is 1 eV or more lies 1.48 eV higher.", "Direct absorption that is under 1 per μm, but can still matter in a thick piece, begins at the least direct gap of 6.70 eV.", "Some polarisation reaches 1 per μm at 7.26 eV, and at 7.71 eV all of them do, a spread of 0.45 eV. The first polarisation lies along c and the last at 35° from a, 74° apart.", "Up to 14 eV, the mean ε₂, smoothed by 0.1 eV, has a peak of 2.1 at 11.9 eV."]}, "run_times": {"this_property": ["HSE06 single point with band energies (36 atoms, 12 k-points, bands at 7 k-points): 17 s on 16 vCPUs (AMD EPYC).", "r²SCAN single point with independent-particle optics (36 atoms, 40 k-points, 20-point k-mesh for the optics, 218 bands, k·p interpolation between the k-points): 20 s on 16 vCPUs (AMD EPYC).", "r²SCAN single point with independent-particle optics (36 atoms, 40 k-points, 1 k-point for the optics, 74 empty bands): 24 s on 16 vCPUs (Intel Xeon).", "Together these used 16 vCPU-minutes."]}}